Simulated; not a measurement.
{"title": "A matched pair for the selective deposition of Ru: Ru(PhEt)(Et-chd), with no inhibitor, on Ru(0001) and on fluorinated SiO₂", "precursor": "Ru(PhEt)(Et-chd) [(1-ethyl-1,4-cyclohexadiene)(ethylbenzene)ruthenium]", "co-reactant": "H₂ [hydrogen]", "series": ["Selective deposition: each precursor, with no inhibitor, on two surfaces. The first is bare Ru(0001), and the second is amorphous SiO₂ with 4.1 F per nm²", "Selective deposition: Ru(PhEt)(Et-chd) [(1-ethyl-1,4-cyclohexadiene)(ethylbenzene)ruthenium], with no inhibitor, on two surfaces. The first is bare Ru(0001), and the second is each member in turn"], "method": "Plane-wave PAW DFT, on periodic slabs. Learned potentials quenched any glass and proposed the poses and paths, and r²SCAN+rVV10 refined the lowest, so it gives the structures, bond lengths and charges. The other functionals' energies are single points on those structures, with hybrids only where the slab has a gap. A lower pose or path may exist, and only a few sorts of first reaction were searched.", "known_errors": "Such calculations failed our test of whether they predict a measured selectivity. A kinetic rule, which we fixed beforehand, turned their energies into a call of growth on one surface, on the other, or with no selectivity. It was right for 22 of 50 published cases (44%), where always saying “no selectivity” is right for 25. Of the 25 selective cases it got 6 and had 3 backwards, and it called 9 of the other 25 selective. Where all the functionals agreed it was right for 19 of 38. On 24 further cases it got 11, as does that same guess. This tests the slabs, the energies and that rule together, and says nothing of any one energy's accuracy. The simpler comparisons of rates that are given here weren't tested themselves, and neither they nor the methods' agreement should be read as a forecast of whether or where a film grows. Each surface is one small, ideal patch, which is taken to stay as it is. A rate is that of the most reactive site that was found, however scarce, so a face with few such sites can seem as reactive as one with many. Steps, grain boundaries, dirt, later reactions, the precursor's decomposition in the gas and the growth of nuclei are left out, so a ratio of first steps' rates isn't a film's selectivity. This method's transition states missed our check against measurements: r²SCAN+rVV10 put 18 of 19, mostly of small molecules on silicon and metals, lower against the gas than experiments do, and was off by 0.38 eV on average (76% of their mean size, or 3.7 decades in a rate at 250 °C), and rev-vdW-DF2 by 0.30 eV (59%). A second check judged r²SCAN+rVV10's mean errors by pass marks that we fixed beforehand. Its measurements are mostly of small molecules, and its desorptions mostly of weakly bound ones, near 200 K. The 55 free-energy barriers to desorption from metals were 22% off, mostly too high, which passes, but is no better than guessing one value for all (rev-vdW-DF2 was 30% off, mostly too low, and misses). Without Au and Ag r²SCAN+rVV10's error is 32%, which would miss. The 31 on bare oxides and graphite were 18% off, which passes (rev-vdW-DF2 was 29% off, and misses). The 20 prefactors of desorption were 1.5 decades off, mostly too high, which only just passes, but is no better than guessing one value for all. The 16 free-energy barriers to a first reaction on metals were 26% off, mostly too low, which misses (rev-vdW-DF2 was 26% off, mostly too low, and misses). The 14 free-energy barriers to a layer's decomposition on metals were 51% off, mostly too high, which misses, and is no better than guessing one value for all (rev-vdW-DF2 was 50% off, and misses). The worst was four times too high, in a perfect layer that left its fragments no free site, and 3 more layers gave no value. The 10 chances that a precursor reacts at a collision were 4.2 decades off, too high in 8, which misses, and is no better than guessing one value for all (rev-vdW-DF2 was 4.0 decades off, too high in 8, and misses). About half of those references are our estimates from the dose that saturates a face, whereas the calculation is for its best site. The 12 chances that H₂ or CH₄ reacts at a collision with a metal were 1.6 decades off, too high in 12, which passes (rev-vdW-DF2 was 1.0 decades off, too high in 10, and passes). The 43 full layers' densities were 27% off, which misses. On metals the outcome was right for 42 of 43 molecules that react on heating, and 18 of 27 that leave whole, which misses. Another 5 of its slowest cases hadn't ended. No rate was checked for a precursor of Mo, Ru or Hf, on a native oxide, or for any precursor on a layer. The fluorinated SiO₂ slab isn't in its lowest form. The values here count from the slab as it was prepared, unless they say otherwise.", "definitions": "Energies are electronic ones, in eV, with no zero-point term. A binding energy, a top and a reaction energy count from the surface and the molecule apart, and are negative where they lie lower. A reaction's top is its highest saddle, or what stands in for one, and its products may lie higher still. Its barrier is that top above the whole molecule's bound state, as it's given. No barrier was searched between that state and the gas or a path's start, so the desorption barrier is taken as the binding's size. A reaction's values are those of the site where its path was followed, and its product may lie lower at another. A table of the fastest reaction's rates takes each method's own fastest at each temperature. A star marks what is bound to the surface, and ·H a molecule or ligand that has taken up a hydrogen.", "rates": {"about": "Rates are by transition-state theory, from each named method's energies on r²SCAN+rVV10's structures, with a value for each temperature. The spread is the range of the methods' logarithms. rev-vdW-DF2 and optB88-vdW are close kin, so their agreement shows little. Gases are ideal, with their translation, rigid rotation, symmetry number and spin. Calculated vibrations are r²SCAN+rVV10's harmonic ones, of the whole molecule and of the surface's light atoms that it engages. A small imaginary one counts as real, and any under 50 cm⁻¹ is raised to that. Every site is taken to cover 0.2 nm², to match the calculated one, to ignore its neighbours and to trap each molecule that strikes it while it's empty. Desorption follows from that by detailed balance. “At once” marks a constant over kT/h, about 10¹³ s⁻¹, where this theory fails and no spread is given. A reaction's rate is how fast an unreacted site is converted for good, if that were its only reaction. A product can fall back until its by-product leaves, or until a further step uses it up, which is assumed to take a second. Only the time that a site spends unreacted is counted, so a rate can exceed that step's. An H atom that splits off an arriving molecule on a metal is assumed not to return. The rate includes the wait for a molecule, so it can't exceed the collisions, and methods that all reach that limit may still differ on the barrier. Tunnelling, other conformers and a weakly bound molecule's free gliding are left out, so the spread isn't the whole error. These are single steps on an ideal face, and not rates of growth.", "celsius": [150, 250, 350], "pressures_Pa": {"precursor": 10, "co-reactant": 100}}, "surfaces": {"Ru(0001)": {"is": "bare Ru(0001)", "work_function_eV": {"r²SCAN+rVV10": 5.15}}, "fluorinated SiO₂": {"is": "amorphous SiO₂ with 4.1 F per nm²", "note": "This is one patch of 1.5 nm² of one glass, whose sites differ from each other and from other patches'. It has strained small rings, and hollows about 5 Å deep. Its highest filled level lies at its back.", "slab's_band_edges_from_the_vacuum_eV": {"r²SCAN+rVV10": {"highest_filled": -8.84, "lowest_empty": -2.35}, "HSE06-D3(BJ)": {"highest_filled": -9.82, "lowest_empty": -2.16}}}}, "precursor_on_the_clean_surfaces": {"Ru(0001)": {"cell": "1.01 nm², 64 atoms before the gas, 3×3 k-points and 510 eV", "doubts": ["Some of these results are doubtful; see the notes after them."], "whole_molecule": {"held_by": "4 bonds between its Ru and the face's Ru and 4 bonds between its C and the face's Ru", "shortest_distances_Å": {"its Ru to the face's Ru": 2.38, "its C to the face's Ru": 2.14}, "its_most_stretched_bond": "Ru–C, by 91%", "bader_charge_of_the_bound_molecule_e": -0.54, "binding_energy_eV": {"r²SCAN+rVV10": -3.4, "rev-vdW-DF2": -2.82, "optB88-vdW": -2.79, "spread": "0.61 eV (18%)"}, "vibrations": "calculated", "desorption": {"log10_prefactor_per_second_at_250_C": 18.6, "log10_rate_constant_per_second": {"r²SCAN+rVV10": [-23.3, -15.2, -9.8], "rev-vdW-DF2": [-16.3, -9.6, -5.1], "optB88-vdW": [-16.0, -9.3, -4.9], "spread": [7.3, 5.9, 4.9]}}}, "fastest_reaction_by_r²SCAN+rVV10_at_250_C": {"equation": "Ru(PhEt)(Et-chd) → Ru(PhEt)* + Et-chd*", "doubts": ["Some of these results are doubtful; see the notes after them."], "sort": "scission of its Ru–Et-chd bond", "lengths_at_its_top_Å": {"Ru–C, parting": 2.86}, "bader_charge_of_the_gas's_atoms_at_its_end_e": -0.43, "top_eV": {"r²SCAN+rVV10": -2.11, "rev-vdW-DF2": -1.66, "optB88-vdW": -1.82, "spread": "0.45 eV (21%)"}, "reaction_energy_eV": {"r²SCAN+rVV10": -4.92, "rev-vdW-DF2": -4.2, "optB88-vdW": -4.24, "spread": "0.72 eV (15%)"}, "vibrations": "calculated", "log10_prefactor_per_second_at_250_C": 14.5, "notes_on_the_results": {"doubts": ["Its saddle is that of one stage of the reaction, and wasn't joined to the reactants and the product, so a higher one may lie on the way.", "On its path the molecule comes near its periodic image, so the values include that contact."]}}, "log10_rate_of_the_fastest_reaction_per_site_per_second": {"r²SCAN+rVV10": [-2.0, 1.2, 3.3], "rev-vdW-DF2": [-0.3, 2.5, 3.9], "optB88-vdW": [1.9, 3.9, 4.1], "spread": [3.9, 2.7, 0.8]}, "notes_on_the_results": {"doubts": ["The bound molecule comes within 2.3 Å of its periodic image, so its energy includes that contact.", "The bound molecule has a bond far longer than in the gas (Ru–C, by 91%), so it's only loosely called whole. Its binding, and the barriers that count from it, are those of a molecule that has already opened or partly come apart."]}}, "fluorinated SiO₂": {"cell": "1.45 nm², 95 atoms before the gas, 1×1 k-points and 570 eV", "doubts": ["Some of these results are doubtful; see the notes after them."], "whole_molecule": {"held_by": "no bond or hydrogen bond, going by distances", "shortest_distances_Å": {"its H to the face's F": 2.5}, "bader_charge_of_the_bound_molecule_e": 0.04, "binding_energy_eV": {"r²SCAN+rVV10": -0.83, "rev-vdW-DF2": -0.73, "optB88-vdW": -1.14, "HSE06-D3(BJ)": -0.96, "ωB97M-V": -0.92, "spread": "0.41 eV (49%)"}, "vibrations": "calculated", "desorption": {"log10_prefactor_per_second_at_250_C": 18.2, "log10_rate_constant_per_second": {"r²SCAN+rVV10": [9.6, 11.3, 12.3], "rev-vdW-DF2": [10.8, 12.2, "at once"], "optB88-vdW": [5.9, 8.3, 9.8], "HSE06-D3(BJ)": [8.0, 10.0, 11.3], "ωB97M-V": [8.6, 10.4, 11.7], "spread": [4.9, 3.9, null]}}}, "fastest_reaction_by_r²SCAN+rVV10_at_250_C": {"equation": "Ru(PhEt)(Et-chd) → Ru(PhEt)* + Et-chd", "doubts": ["Some of these results are doubtful; see the notes after them."], "sort": "loss of its Et-chd to the gas", "lengths_at_its_top_Å": {"Ru–C, parting": 2.15, "Ru–F, forming": 3.55}, "top_eV": {"r²SCAN+rVV10": 1.19, "rev-vdW-DF2": 1.29, "optB88-vdW": 0.89, "HSE06-D3(BJ)": 1.04, "spread": "0.40 eV (34%)"}, "reaction_energy_with_the_by_product_in_the_gas_eV": {"r²SCAN+rVV10": 2.9, "rev-vdW-DF2": 2.97, "optB88-vdW": 2.66, "HSE06-D3(BJ)": 2.68, "spread": "0.31 eV (11%)"}, "vibrations": "calculated", "log10_prefactor_per_second_at_250_C": 13.9, "notes_on_the_results": {"doubts": ["Its saddle is DFT's version of a proposed path's top, and wasn't joined to the reactants and the product, so a higher one may lie on the way."]}}, "log10_rate_of_the_fastest_reaction_per_site_per_second": {"r²SCAN+rVV10": [-29.0, -22.4, -17.9], "rev-vdW-DF2": [-29.8, -23.1, -18.5], "optB88-vdW": [-26.0, -20.0, -15.9], "HSE06-D3(BJ)": [-26.3, -20.2, -16.1], "spread": [3.8, 3.1, 2.6]}, "notes_on_the_results": {"doubts": ["The bound molecule comes within 2.9 Å of its periodic image, so its energy includes that contact."]}}}, "co_reactant_on_the_clean_surface": {"Ru(0001)": {"cell": "1.01 nm², 64 atoms before the gas, 3×3 k-points and 510 eV", "doubts": ["Some of these results are doubtful; see the notes after them."], "whole_molecule": {"held_by": "2 bonds between its H and the face's Ru", "shortest_distances_Å": {"its H to the face's Ru": 1.7}, "its_most_stretched_bond": "H–H, by 28%", "bader_charge_of_the_bound_molecule_e": -0.07, "binding_energy_eV": {"r²SCAN+rVV10": -0.68, "rev-vdW-DF2": -0.51, "optB88-vdW": -0.43, "spread": "0.25 eV (37%)"}, "vibrations": "calculated", "desorption": {"log10_prefactor_per_second_at_250_C": 14.7, "log10_rate_constant_per_second": {"r²SCAN+rVV10": [7.1, 8.5, 9.5], "rev-vdW-DF2": [9.1, 10.2, 10.9], "optB88-vdW": [10.1, 11.0, 11.6], "spread": [3.0, 2.5, 2.1]}}}, "fastest_reaction_by_r²SCAN+rVV10_at_250_C": {"equation": "H₂ → H* + H*", "doubts": ["Some of these results are doubtful; see the notes after them."], "sort": "scission of its H–H bond", "lengths_at_its_top_Å": {"H–H, parting": 1.17}, "bader_charge_of_the_gas's_atoms_at_its_end_e": -0.56, "barrier_eV": {"r²SCAN+rVV10": 0.02, "rev-vdW-DF2": 0.03, "optB88-vdW": 0.04, "spread": "0.02 eV"}, "top_eV": {"r²SCAN+rVV10": -0.66, "rev-vdW-DF2": -0.48, "optB88-vdW": -0.38, "spread": "0.28 eV (42%)"}, "reaction_energy_eV": {"r²SCAN+rVV10": -1.38, "rev-vdW-DF2": -1.17, "optB88-vdW": -1.04, "spread": "0.34 eV (25%)"}, "vibrations": "calculated", "notes_on_the_results": {"doubts": ["By r²SCAN+rVV10 at 250 °C its H could return within a second, so its rate holds only if that H is carried off."]}}, "log10_rate_of_the_fastest_reaction_per_site_per_second": {"r²SCAN+rVV10": [6.3, 6.2, 6.2], "rev-vdW-DF2": [6.3, 6.2, 6.2], "optB88-vdW": [6.3, 6.2, 6.2], "spread": [0.0, 0.0, 0.0]}, "notes_on_the_results": {"doubts": ["The bound molecule has a bond far longer than in the gas (H–H, by 28%), so it's only loosely called whole."]}}}, "comparison": {"about": "These are calculated steps on ideal slabs, and no forecast of whether or where a film grows, even where the methods agree. A rule that we built on such steps called 22 of 50 published cases of selective deposition rightly (44%), where always saying “no selectivity” gets 25. What follows comes from the same states as the rates above. The precursor's uptake is how often an empty site gains it for at least a second. Where the bound molecule stays that long, every collision is assumed to count, less any that a calculated saddle before that state turns back. Otherwise it's the collisions times the chance of its likeliest reaction that leaves its central atom there. It has a range where a product can fall back or carry that atom off, or where the whole molecule, if it ignored its neighbours, would fill most sites but leaves within a second, as the further step that uses that state up takes a second or no time. Where r²SCAN+rVV10 has a by-product leave within that second, its calculated exit is the further step, and gives no range.", "log10_of_the_precursor's_uptake_on_Ru(0001)_over_that_on_fluorinated SiO₂": {"r²SCAN+rVV10": [33.1, 26.5, 22.0], "rev-vdW-DF2": [34.0, 27.2, 22.6], "optB88-vdW": [30.2, 24.1, 20.0], "spread": [3.8, 3.1, 2.6]}, "at_250_C": "By r²SCAN+rVV10, on Ru(0001) the precursor binds by 3.4 eV and stays, and is assumed to be taken up at every collision, which is an upper limit, as any barrier on its way in is left out. On Ru(0001) its bound state already has a bond far longer than in the gas, and so is partly reacted. On fluorinated SiO₂ the precursor is taken up by reacting (Ru(PhEt)(Et-chd) → Ru(PhEt)* + Et-chd), at under 10^-10 s⁻¹. On fluorinated SiO₂ part of that reaction's way has no calculated top, so the rate may be too high. On fluorinated SiO₂ that reaction may have an easier way than the one that is given, so the rate may be too low. Its calculated uptake is at least tenfold faster on Ru(0001) by all 3 methods."}}